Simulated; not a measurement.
{"material": "6 layers of MoS₂, stacked as AbA BcB CaC BcB CaC BcB", "series": ["6 layers of MoS₂: the stacking changes"], "method": "Plane-wave PAW DFT in VASP, with static nuclei and a dipole correction, for a free-standing stack. It's relaxed in r²SCAN+rVV10 at 380 eV and 12×12 k-points, and again in each of rev-vdW-DF2, optB86b-vdW and LDA, on that method's own lattice. The lattice is the lone layer's. HSE06-D3(BJ) gives single points on the r²SCAN+rVV10 structures, at 350 eV and 6×6 k-points. Levels are generalised Kohn–Sham ones, on the mesh and the lines of symmetry, or for HSE06 on its mesh and at the main method's edges and valleys. Spin–orbit coupling is left out unless it's named, and starts with spin were tried in r²SCAN+rVV10. Each layer's type of structure is assumed, and it may never have been made in that form. The stacking is chosen, and keeps its threefold symmetry. It needn't be the lowest. The FFT grids are set by hand, so that compared runs share them, and VASP warns wherever one is under its accurate size.", "definitions": "A stacking's letters are its planes' sites from the bottom, with capitals for the anions and a space between layers. Two layers are parallel if the sites run the same way from the first plane of each to its second. The binding energy is against the layers alone on the same lattice, per area of one interface, and a spacing is between the facing planes of atoms. The potential's step is the electrostatic potential in the vacuum above less that below, and so is positive where the dipole points up. An electron's vacuum level is that much higher below than above. The polarisation is the dipole per area, which is ε₀ times the step. The moved electrons are those that cross the middle of a gap as the layers are put together.", "known_errors": ["Against measurements, r²SCAN+rVV10's mean absolute error, as a share of their mean, is 16% for the steps of BN's and four dichalcogenides' parallel stacks of 2 to 6 layers (chiefly Wang et al., arXiv:2108.07659, and Cao et al., arXiv:2407.20303; 14 values, mostly too low; 18% in changes between like cases, with 13 of 16 the right way; mark met); 0.3% for hexagonal layers' lattice constants, against their bulk crystals' (11 values, mostly too high; 2.2% in changes between like cases, with 53 of 53 the right way; mark met); 1.6% for the distances between layers' middles, against their bulk crystals' (13 values, mostly too high; 3.4% in changes between like cases, with 67 of 67 the right way; mark met). The marks are our own, and were set beforehand.", "r²SCAN+rVV10's steps are 10% off measured ones in bilayers and 20% in thicker stacks, for BN and dichalcogenides. It puts MoS₂'s above those of WS₂, MoSe₂ and WSe₂, where the one study of all four puts it lowest.", "The LDA has no long-range dispersion. Its binding energies in an early sample of bilayers differ from r²SCAN+rVV10's by 34% (144 cases, mostly below, and 50% at worst).", "Band edges and gaps weren't checked against measurements. These methods' gaps, HSE06's included, are usually under a free layer's quasiparticle gap."], "layers": [{"layer": "MoS₂", "structure": "trigonal prismatic (H)", "r²SCAN+rVV10": {"own_lattice_constant_A": 3.171, "strain_percent": 0.0, "size_of_its_own_step_V": 0.0}}], "each_layer_against_the_one_below": ["parallel", "parallel", "parallel", "parallel", "parallel"], "lattice_constant_A": {"r²SCAN+rVV10": 3.171, "rev-vdW-DF2": 3.163, "optB86b-vdW": 3.161, "LDA": 3.12}, "binding_energy_meV_per_A2": {"r²SCAN+rVV10": 22.18, "LDA": 12.56}, "spacings_from_the_bottom_A": {"r²SCAN+rVV10": [3.105, 3.095, 3.093, 3.095, 3.106], "rev-vdW-DF2": [3.016, 3.015, 3.016, 3.016, 3.016], "optB86b-vdW": [3.037, 3.035, 3.036, 3.036, 3.037], "LDA": [2.889, 2.894, 2.898, 2.897, 2.889]}, "potential's_step_mV": {"r²SCAN+rVV10": -55.7, "rev-vdW-DF2": -63.4, "optB86b-vdW": -59.5, "LDA": -83.3, "HSE06-D3(BJ)": -51.0}, "methods_agree_on_its_sign": "yes", "polarisation_pC_per_m": {"r²SCAN+rVV10": -0.493, "rev-vdW-DF2": -0.561, "optB86b-vdW": -0.527, "LDA": -0.738, "HSE06-D3(BJ)": -0.452}, "rise_of_the_mean_potential_at_the_atoms_from_each_layer_to_the_next_mV": {"r²SCAN+rVV10": [-46.3, -54.4, 54.3, -54.4, 45.1], "rev-vdW-DF2": [-53.1, -61.6, 60.5, -60.6, 51.4], "rev-vdW-DF2 with spin–orbit coupling": [-53.1, -61.5, 60.4, -60.4, 51.3], "optB86b-vdW": [-50.2, -57.7, 56.7, -56.7, 48.6], "LDA": [-68.9, -80.9, 78.8, -78.8, 66.5], "HSE06": [-42.8, -50.0, 49.9, -49.9, 41.8]}, "electrons_moved_up_across_each_gap_1e12_per_cm2": {"r²SCAN+rVV10": [1.66, 1.77, -1.8, 1.8, -1.67]}, "gap_eV": {"r²SCAN+rVV10": 1.037, "rev-vdW-DF2": 0.917, "rev-vdW-DF2 with spin–orbit coupling": 0.888, "optB86b-vdW": 0.952, "LDA": 0.774, "HSE06": 1.45}, "valence_and_conduction_edges_against_the_vacuum_above_eV": {"r²SCAN+rVV10": [-5.476, -4.439], "rev-vdW-DF2": [-5.479, -4.563], "rev-vdW-DF2 with spin–orbit coupling": [-5.476, -4.589], "optB86b-vdW": [-5.456, -4.505], "LDA": [-5.356, -4.582], "HSE06": [-5.715, -4.265]}, "their_places": {"r²SCAN+rVV10": ["Γ, with 2%, 14%, 31%, 30%, 20% and 4% on the layers from the bottom", "K, with 100%, 0%, 0%, 0%, 0% and 0% on the layers from the bottom"], "rev-vdW-DF2 with spin–orbit coupling": ["Γ, with 2%, 13%, 31%, 30%, 20% and 4% on the layers from the bottom", "0.56 of the way from Γ to K, with 15%, 24%, 22%, 24%, 11% and 4% on the layers from the bottom"], "HSE06": ["Γ, with 2%, 14%, 31%, 30%, 19% and 4% on the layers from the bottom", "K, with 100%, 0%, 0%, 0%, 0% and 0% on the layers from the bottom"]}, "r²SCAN+rVV10_structure": {"cell_A": [[2.7463, -1.5856, 0.0], [2.7463, 1.5856, 0.0], [0.0, 0.0, 49.0]], "fractional_positions": {"S": "0.0000 0.0000 0.1511; 0.0000 0.0000 0.2147; 0.3333 0.3333 0.2781; 0.3333 0.3333 0.3417; 0.6667 0.6667 0.4048; 0.6667 0.6667 0.4684; 0.3333 0.3333 0.5316; 0.3333 0.3333 0.5952; 0.6667 0.6667 0.6583; 0.6667 0.6667 0.7219; 0.3333 0.3333 0.7853; 0.3333 0.3333 0.8489", "Mo": "0.3333 0.3333 0.1829; 0.6667 0.6667 0.3099; 0.0000 0.0000 0.4366; 0.6667 0.6667 0.5634; 0.0000 0.0000 0.6901; 0.6667 0.6667 0.8171"}}, "run_times": ["r²SCAN+rVV10 relaxation in VASP, 3 runs (3 atoms): 91 to 181 s each on 8 vCPUs (AMD EPYC).", "r²SCAN+rVV10 relaxation in VASP (18 atoms): 668 s on 16 vCPUs (AMD EPYC).", "r²SCAN+rVV10 single point and bands in VASP (18 atoms): 728 s on 32 vCPUs (AMD EPYC).", "rev-vdW-DF2 relaxation in VASP, 2 runs (3 atoms): 71 to 110 s each on 8 vCPUs (AMD EPYC).", "rev-vdW-DF2 relaxation in VASP (18 atoms): 537 s on 16 vCPUs (Intel Xeon).", "rev-vdW-DF2 single point and bands in VASP (18 atoms): 281 s on 32 vCPUs (AMD EPYC).", "rev-vdW-DF2 single point and bands with spin–orbit coupling in VASP (18 atoms): 1,461 s on 32 vCPUs (AMD EPYC).", "optB86b-vdW relaxation in VASP, 2 runs (3 atoms): 59 to 67 s each on 8 vCPUs (AMD EPYC).", "optB86b-vdW relaxation in VASP (18 atoms): 460 s on 16 vCPUs (Intel Xeon).", "optB86b-vdW single point and bands in VASP (18 atoms): 305 s on 32 vCPUs (Intel Xeon).", "LDA relaxation in VASP, 2 runs (3 atoms): 29 to 36 s each on 8 vCPUs (AMD EPYC, Intel Xeon).", "LDA relaxation in VASP (18 atoms): 674 s on 16 vCPUs (AMD EPYC).", "LDA single point and bands in VASP (18 atoms): 162 s on 32 vCPUs (AMD EPYC).", "r²SCAN+rVV10 single points with spin in VASP (18 atoms): 1,443 s on 16 vCPUs (AMD EPYC).", "r²SCAN+rVV10 single points of the layers, together and alone, in VASP (18 atoms): 1,018 s on 16 vCPUs (AMD EPYC).", "HSE06-D3(BJ) single point in VASP (18 atoms): 1,898 s on 32 vCPUs (AMD EPYC)."]}